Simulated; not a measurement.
{"subject": "A step of wet etching: the In–O bond of InF₂(H₂O)–OIn(OH)₂(H₂O), attacked in water by water, with 3 further water molecules", "context": "The cluster is a free molecule that stands for one site of In₂O₃, with no lattice to hold it. A metal starts with at most four neighbours here, fewer than it has in many solids, and so may react far more easily than its film. Its levels include its uptake of water, which is taken to be fast, so they aren't like for like with a nonmetal's. It can take up only the case's own few waters, which it shares with any second metal, so it may still have too few. The etchant is met in rinses and every aqueous bath. Clusters and etchants are crossed systematically, so this needn't be a workable etch, and one step's rate isn't a film's etch rate.", "cluster_smiles": "[OH][In]([OH])(<-[OH2])[O:2][In:1](<-[OH2])([F])[F]", "etchant_smiles": "[OH2:3]", "numbered_atoms": "1 is the centre, 2 leaves it, and 3 or an atom like it attacks. Protons on N, O, S and halogens are free to move, so the names are of the starting forms.", "total_charge": 0, "method": {"search": "A learned potential (OrbMol-v2), with a correction for the solvent that we fitted to DFT, searched at random for the complexes, intermediates and saddles, with protons passing directly or by way of the other molecules. It kept only paths on which the named etchant breaks the named bond, though a water may bind the centre too, and which leave the cluster's other bonds whole. So an attack by another of the molecules, on another bond or on a capping group may be faster. It also left out structures with a further bridge to a metal, which can be much lower. Most of that search ran on a quicker network that we taught to copy the potential, which then refined the lowest. A second search tried more of the waters on each metal, and other ways of sharing them and their protons, at the minima and saddles of the likelier paths, and a third did so again at those that then seemed to decide the barrier. DFT converged those that seemed clearly lower, and ωB97M-V chose among them. B3LYP-D4 binds each of a metal's ligands about 10 kJ/mol more weakly than ωB97M-V. That, and its liking for H₃O⁺, were then allowed for in choosing those forms, the paths and the side wells. All structures are closed shells, so no path by way of radicals, or of the solid's own electrons and holes, was searched.", "structures_and_vibrations": "B3LYP-D4 in PySCF, in a C-PCM continuum of water with SMD's radii (but at least 2 Å for metals), then converged the lowest candidates, followed each saddle downhill to both its ends by relaxations in short steps, and gave the vibrations, by differences of its forces. Its basis is def2-SVP on H to F, and def2-TZVP on heavier atoms without the main groups' f functions, with diffuse functions on N, chalcogens and halogens. Every structure, vibration and energy here is from DFT or beyond. ", "energies": "Final energies are single points by PySCF, in the def2-TZVPD basis with density fitting, in SMD's continuum of water at 25 °C, with SMD18's radii for Br and I and at least 2 Å for each metal. Elements past Kr have def2's scalar-relativistic core potentials, and there is no other relativity, no spin–orbit coupling and no counterpoise correction. The second continuum is C-PCM, with 1.2 times the van der Waals radii (1.32 Å for H, and at least 2.4 Å for metals) and no surface tensions. The values in a vacuum are on the same structures. There most ions with two or more negative charges don't bind their last electrons, which only the basis holds in. CCSD(T) is a composite estimate of its basis limit in a vacuum, with ωB97M-V's solvation energy added: Hartree–Fock in quadruple zeta, MP2's correlation extrapolated from triple and quadruple zeta (both by PySCF), and Psi4's DLPNO-CCSD(T) less its local MP2 in triple zeta, with its normal cut-offs, but for a tight one on pairs and looser ones on triples. The bases are jun-cc-pV(n+d)Z for H, B to F and Al to Cl, cc-pwCVnZ for the d block, and aug-cc-pwCVnZ less its highest diffuse shell for the heavier p block, with core potentials from Cu on. The d block's outer cores and the heavier p block's d shells are correlated, and other cores are frozen. On 14 small reactions of ours, the local approximation was 0.014 eV (0.6% of their mean size) from canonical CCSD(T) on average, and at most 0.04 eV (3%), and bound every complex a little too weakly.", "charges_and_bond_orders": "Charges, Wiberg's bond orders (both in intrinsic atomic orbitals) and frontier levels are ωB97M-V's in SMD. Atoms are numbered by their lines in that point's own structure, and angles are in degrees.", "free_energies": "A free energy adds to each method's energy the zero-point and thermal terms of a rigid rotor and harmonic oscillator, with Grimme's free-rotor entropy for soft modes, at 1 mol/L. Each state is the lowest arrangement that was found for it, with no symmetry number or entropy of conformers, so values are for one bond. Changes of conformer and of hydrogen bonds, the moves of protons away from an intermediate's centre or within the reactants' and products' complexes, and a metal's uptake of water are all taken to be fast.", "barriers_and_rates": "The barrier is the largest rise in free energy along the path, from the separate reactants, their complex, or any intermediate that is reached before that rise's top. B3LYP-D4, with estimated thermal terms, judges which minima off the path are so reached. But where such a minimum seemed deep enough to raise the barrier, and its way in lay within about 30 kJ/mol of that top, ωB97M-V at 25 °C settles it for all methods. Every method's barrier is along the path that is lowest by ωB97M-V, which needn't be its own lowest. Rates are Eyring's, with no tunnelling or recrossing. The continuum is that of pure water at 25 °C at every temperature, which is a rough stand-in for a hot or concentrated bath, and its own entropy is counted in the energy. Bringing molecules together costs a gas's entropy here, so a barrier from the separate reactants probably grows too fast with temperature, by roughly 15 kJ/mol in 100 K, and these rates give no reliable activation energy."}, "known_errors": "These calculations missed their check against measurements, in every method. On 31 measured rates of molecules in water, ωB97M-V's barriers are 13 kJ/mol (17%) off on average, which is over a hundredfold in rate. It orders 49 of 53 clearly different pairs of molecules' rates rightly, but its differences are about as far off as the measured ones are large. Against 19 etch rates of Si, Ge and their compounds, each taken as one site's barrier, it's 27 kJ/mol (30%) off, and orders only 16 of 21 clear pairs rightly, so it doesn't predict selectivities. Its 22 activation energies are 30 kJ/mol (51%) too low on average. No molecule tested an oxidation, fluoride's attack on Si, or any bond of Si or Ge but Si–O, and nothing tested HfO₂, ZrO₂, a low-k film or any III–V compound but AlN. For metals, ωB97M-V's barriers are 15 kJ/mol (29%) too low on average for eight exchanges on dissolved Al and Ga. Against nine etch rates of metals' oxides they are 44 (54%) too low, and order only 8 of 14 clear pairs rightly. In our own tests, three new searches in place of the one, with an earlier and less thorough way of following them up, moved 102 barriers by 4 kJ/mol (6%) on average, 13 of them by over 10, and by at most 26. Converging and vibrating the structures again in a triple-zeta basis on every atom moved 21 smaller cases' barriers by 1.2 kJ/mol (1.4%) on average, and by at most 4. The forces leave out the grid's response. Adding it, on a finer grid, moved 34 structures' free energies by 0.3 kJ/mol on average (0.4% of a typical barrier), and by at most 3.", "separate_reactants": {"about": "The zero of every level is the cluster alone at 1 mol/L, and the etchant together with its waters at 13.8 mol/L, which is pure water's 55.3 shared among such clusters, each in the continuum. The cluster's form has OH(In) and OH(In)(In) in place of the named form's O(In)(In) and OH₂(In), since none was found that is clearly lower by ωB97M-V. Its metal has taken up no more water there, so the other levels include any that it then binds.", "cluster": {"centre": "In6", "centre's_charge": 1.76, "centre's_neighbours": [{"atoms": "In6–O5", "group": "OH(In), which leaves", "length_ang": 2.104, "bond_order": 0.42, "charge": -0.9, "hydrogen_bonds_accepted": 0}, {"atoms": "In6–O7", "group": "OH", "length_ang": 2.055, "bond_order": 0.54, "charge": -0.9, "hydrogen_bonds_accepted": 1, "angle_from_the_leaving_atom": 103}, {"atoms": "In6–F8", "group": "F", "length_ang": 2.02, "bond_order": 0.5, "charge": -0.69, "hydrogen_bonds_accepted": 0, "angle_from_the_leaving_atom": 108}, {"atoms": "In6–F9", "group": "F", "length_ang": 2.02, "bond_order": 0.49, "charge": -0.69, "hydrogen_bonds_accepted": 0, "angle_from_the_leaving_atom": 108}], "highest_filled_eV": -10.895, "lowest_empty_eV": -0.275, "imaginary_modes_counted_as_real_per_cm": ["20i"]}, "etchant_with_its_waters": {"molecules": "4 H₂O", "highest_filled_eV": -11.552}}, "mechanism": "hydrolysis, in which the metal's uptake of water isn't counted as a step of its own", "lowest_path_found": [{"point": "the reactants' complex", "molecules": "In₂H₁₂O₈F₂ + H₂O", "free_energy_at_25_C_kJ_per_mol": {"ωB97M-V": -75.3, "PBE0-D3(BJ)": -60.7, "r²SCAN-D4": -89.7, "LC-ωPBE-D3(BJ)": -65.7, "ωB97M-V in C-PCM": -99.8}, "energy_without_thermal_terms_by_ωB97M-V_kJ_per_mol": -138.3, "centre": "In6", "centre's_charge": 1.62, "centre's_neighbours": [{"atoms": "In6–O5", "group": "OH(In), which leaves", "length_ang": 2.187, "bond_order": 0.35, "charge": -0.91, "hydrogen_bonds_accepted": 0}, {"atoms": "In6–O7", "group": "OH₂", "length_ang": 2.314, "bond_order": 0.24, "charge": -0.71, "hydrogen_bonds_accepted": 0, "angle_from_the_leaving_atom": 85}, {"atoms": "In6–F8", "group": "F", "length_ang": 2.072, "bond_order": 0.43, "charge": -0.73, "hydrogen_bonds_accepted": 0, "angle_from_the_leaving_atom": 171}, {"atoms": "In6–F9", "group": "F", "length_ang": 2.109, "bond_order": 0.37, "charge": -0.68, "hydrogen_bonds_accepted": 1, "angle_from_the_leaving_atom": 85}, {"atoms": "In6–O10", "group": "OH₂", "length_ang": 2.256, "bond_order": 0.29, "charge": -0.75, "hydrogen_bonds_accepted": 0, "angle_from_the_leaving_atom": 97}, {"atoms": "In6–O12", "group": "OH", "length_ang": 2.117, "bond_order": 0.45, "charge": -0.93, "hydrogen_bonds_accepted": 1, "angle_from_the_leaving_atom": 87}]}, {"point": "saddle 1", "what": "Between the two ends of its descents, In6–O5 breaks.", "unstable_mode_per_cm": "95i", "that_mode_mostly_changes": ["O5–In6"], "free_energy_at_25_C_kJ_per_mol": {"ωB97M-V": -30.1, "PBE0-D3(BJ)": -23.3, "r²SCAN-D4": -48.8, "LC-ωPBE-D3(BJ)": -23.9, "ωB97M-V in C-PCM": -52.5}, "energy_without_thermal_terms_by_ωB97M-V_kJ_per_mol": -96.7, "centre": "In6", "centre's_charge": 1.66, "centre's_neighbours": [{"atoms": "In6–O5", "group": "OH(In), which leaves", "length_ang": 3.035, "bond_order": 0.07, "charge": -0.91, "hydrogen_bonds_accepted": 1}, {"atoms": "In6–O7", "group": "OH₂", "length_ang": 2.202, "bond_order": 0.33, "charge": -0.76, "hydrogen_bonds_accepted": 0, "angle_from_the_leaving_atom": 93}, {"atoms": "In6–F8", "group": "F", "length_ang": 2.043, "bond_order": 0.47, "charge": -0.71, "hydrogen_bonds_accepted": 0, "angle_from_the_leaving_atom": 159}, {"atoms": "In6–F9", "group": "F", "length_ang": 2.074, "bond_order": 0.41, "charge": -0.67, "hydrogen_bonds_accepted": 1, "angle_from_the_leaving_atom": 74}, {"atoms": "In6–O10", "group": "OH₂", "length_ang": 2.236, "bond_order": 0.29, "charge": -0.75, "hydrogen_bonds_accepted": 0, "angle_from_the_leaving_atom": 55}, {"atoms": "In6–O12", "group": "OH", "length_ang": 2.086, "bond_order": 0.5, "charge": -0.92, "hydrogen_bonds_accepted": 1, "angle_from_the_leaving_atom": 87}]}, {"point": "the products' complex", "molecules": "InH₇O₄F₂ + InH₇O₅", "free_energy_at_25_C_kJ_per_mol": {"ωB97M-V": -45.4, "PBE0-D3(BJ)": -32.1, "r²SCAN-D4": -59.8, "LC-ωPBE-D3(BJ)": -38.6, "ωB97M-V in C-PCM": -72.6}, "energy_without_thermal_terms_by_ωB97M-V_kJ_per_mol": -97.9, "centre": "In6", "centre's_charge": 1.63, "centre's_neighbours": [{"atoms": "In6–O5", "group": "OH(In), which leaves", "length_ang": 4.061, "bond_order": 0, "charge": -0.92, "hydrogen_bonds_accepted": 1}, {"atoms": "In6–O7", "group": "OH₂", "length_ang": 2.248, "bond_order": 0.29, "charge": -0.76, "hydrogen_bonds_accepted": 0}, {"atoms": "In6–F8", "group": "F", "length_ang": 2.07, "bond_order": 0.43, "charge": -0.73, "hydrogen_bonds_accepted": 0}, {"atoms": "In6–F9", "group": "F", "length_ang": 2.081, "bond_order": 0.42, "charge": -0.74, "hydrogen_bonds_accepted": 0}, {"atoms": "In6–O10", "group": "OH", "length_ang": 2.11, "bond_order": 0.45, "charge": -0.92, "hydrogen_bonds_accepted": 1}, {"atoms": "In6–O11", "group": "OH₂", "length_ang": 2.226, "bond_order": 0.31, "charge": -0.76, "hydrogen_bonds_accepted": 0}, {"atoms": "In6–O12", "group": "OH₂", "length_ang": 2.323, "bond_order": 0.24, "charge": -0.72, "hydrogen_bonds_accepted": 0}]}], "barrier": {"at_25_C_kJ_per_mol": {"ωB97M-V": 45.2, "PBE0-D3(BJ)": 37.3, "r²SCAN-D4": 40.8, "LC-ωPBE-D3(BJ)": 41.8, "ωB97M-V in C-PCM": 47.3}, "range_over_the_methods_kJ_per_mol": 10.0, "that_range_as_percent_of_ωB97M-V's_barrier": 22, "by_ωB97M-V_it_runs": "from the reactants' complex to saddle 1", "its_parts_by_ωB97M-V_kJ_per_mol": {"energy_in_a_vacuum": 17.5, "the_continuum": 24.2, "zero_point_energy": 0.0, "thermal_enthalpy": -4.1, "minus_T_times_entropy": 7.7}, "the_same_rise_by_the_structures'_B3LYP-D4_kJ_per_mol": 40.5}, "rates": [{"celsius": 25, "barrier_by_ωB97M-V_kJ_per_mol": 45.2, "log10_of_the_rate_per_second_in_pure_water": {"ωB97M-V": 4.9, "PBE0-D3(BJ)": 6.3, "r²SCAN-D4": 5.6, "LC-ωPBE-D3(BJ)": 5.5, "ωB97M-V in C-PCM": 4.5}}, {"celsius": 80, "barrier_by_ωB97M-V_kJ_per_mol": 46.4, "log10_of_the_rate_per_second_in_pure_water": {"ωB97M-V": 6.0, "PBE0-D3(BJ)": 7.2, "r²SCAN-D4": 6.6, "LC-ωPBE-D3(BJ)": 6.5, "ωB97M-V in C-PCM": 5.7}}, {"celsius": 160, "barrier_by_ωB97M-V_kJ_per_mol": 48.4, "log10_of_the_rate_per_second_in_pure_water": {"ωB97M-V": 7.1, "PBE0-D3(BJ)": 8.1, "r²SCAN-D4": 7.7, "LC-ωPBE-D3(BJ)": 7.5, "ωB97M-V in C-PCM": 6.9}}], "net_reaction": {"about": "That bond's reaction with the neutral reagent, between separate molecules in the continuum with no explicit water, each at 1 mol/L but for water, which is pure. The form of [OH][In]([OH])(<-[OH2])[O][In](<-[OH2])([F])[F] that is used has OH(In) and OH(In)(In) in place of the named form's O(In)(In) and OH₂(In), since none was found that is clearly lower by ωB97M-V. Against eight measured equilibria, ωB97M-V's net reactions are 28 kJ/mol (109%) too favourable for the four in which HF replaces a borate's OH, and 6 (47%) off on average for the rest.", "smiles": "O + [OH][In]([OH])(<-[OH2])[O][In](<-[OH2])([F])[F] >> [OH][In](<-[OH2])([F])[F] + [OH][In]([OH])([OH])<-[OH2]", "free_energy_at_25_C_kJ_per_mol": {"ωB97M-V": 40.4, "PBE0-D3(BJ)": 45.1, "r²SCAN-D4": 43.6, "LC-ωPBE-D3(BJ)": 44.7, "CCSD(T)": 40.7, "ωB97M-V in C-PCM": 45.8}, "energy_without_thermal_terms_by_ωB97M-V_kJ_per_mol": 69.8}, "starts_in_the_search": 12647, "series": ["MF₂(H₂O)–OM(OH)₂(H₂O), in which what changes is the element M", "InF₂(H₂O)–OIn(OH)₂(H₂O) with each etchant"], "structures_ang": {"the separate cluster": ["O 1.455 0.121 -2.540", "In 1.327 -0.448 -0.591", "O -0.457 -1.695 -0.460", "O 2.696 -1.339 0.618", "O 0.525 1.261 0.388", "In -1.472 1.503 1.004", "O -2.340 -0.294 0.511", "F -2.217 3.145 0.092", "F -1.458 1.892 2.985", "H 1.943 -0.552 -3.041", "H -0.334 -2.479 0.102", "H 1.163 1.693 0.980", "H 3.524 -1.465 0.128", "H -1.268 -1.174 -0.079", "H -3.086 -0.170 -0.097"], "the reactants' complex": ["O 1.951 1.259 -0.978", "In 0.057 1.894 -0.381", "O 0.886 2.116 1.690", "O -0.746 3.778 -0.366", "O -0.980 0.194 0.369", "In 0.156 -1.514 1.127", "O -1.787 -2.059 2.258", "F 0.946 -3.261 1.912", "F -0.632 -2.555 -0.529", "O 2.024 -1.152 -0.086", "O -0.394 -1.232 -2.781", "O 0.840 -0.219 2.657", "O -0.757 1.366 -2.459", "H 2.017 1.262 -1.945", "H 2.108 -1.768 -0.831", "H -1.162 3.956 -1.224", "H -1.615 -0.120 -0.294", "H -1.635 -2.341 3.176", "H -0.978 -1.652 -3.429", "H 0.896 1.176 2.144", "H 2.037 -0.208 -0.491", "H -0.510 -1.750 -1.940", "H -2.400 -1.307 2.318", "H 1.703 -0.505 2.991", "H 0.347 2.693 2.254", "H -1.700 1.575 -2.560", "H -0.672 0.374 -2.606"], "saddle 1": ["O -2.158 0.075 -1.844", "In -0.068 -0.825 -1.598", "O 0.142 -1.465 -3.539", "O -0.890 -2.097 -0.147", "O 0.563 1.068 -0.983", "In 0.855 0.559 1.995", "O -0.834 -0.854 2.040", "F 1.283 0.937 3.956", "F -0.555 2.068 1.800", "O 2.169 1.902 0.782", "O 1.979 -1.589 -1.012", "O 2.150 -0.992 1.474", "O -2.584 1.782 0.135", "H -2.348 0.718 -1.095", "H 3.074 1.557 0.705", "H -0.337 -2.887 -0.045", "H -0.172 1.699 -0.999", "H -1.698 -0.425 2.157", "H -0.885 -1.395 1.141", "H -0.624 -1.174 -4.056", "H 1.685 1.664 -0.087", "H 2.705 -1.157 -1.489", "H 2.104 -1.359 -0.017", "H -2.861 -0.594 -1.810", "H 1.921 -1.789 1.978", "H -2.800 2.670 -0.188", "H -1.814 1.904 0.747"], "the products' complex": ["O -0.128 -1.109 1.985", "In 1.417 -1.664 0.465", "O 2.080 -3.345 1.448", "O 2.258 0.222 0.731", "O 0.006 -1.698 -1.072", "In -1.393 1.972 -0.040", "O -0.527 0.727 -1.699", "F -0.950 3.570 -1.280", "F -2.209 3.218 1.414", "O -2.003 0.206 0.941", "O 0.598 2.129 0.945", "O -3.399 1.885 -1.206", "O 3.124 -2.163 -1.072", "H -0.519 -1.886 2.413", "H -2.435 -0.388 0.309", "H 2.930 0.408 0.057", "H 0.365 -2.161 -1.844", "H 0.277 1.111 -2.083", "H -0.301 -0.249 -1.461", "H 1.554 -3.471 2.252", "H -0.920 -0.572 1.558", "H 1.267 1.346 0.839", "H 0.533 2.308 1.896", "H -4.153 1.628 -0.649", "H -3.652 2.734 -1.607", "H 3.134 -3.097 -1.341", "H 3.048 -1.660 -1.900"]}, "run_times": ["search by a learned potential (OrbMol-v2) plus a model of solvation (27 atoms): 1,849 s on 32 vCPUs (Intel Xeon).", "convergence of saddles, with the descents to their ends, by B3LYP-D4 in C-PCM water, in PySCF, 2 runs (27 atoms): 628 to 658 s each on 16 vCPUs (AMD EPYC).", "relaxation of the lowest candidates by B3LYP-D4 in C-PCM water, in PySCF, 4 runs (27 atoms): 332 to 633 s each on 16 vCPUs (AMD EPYC, Intel Xeon).", "search by a learned potential (OrbMol-v2) plus a model of solvation, 7 runs (12 to 27 atoms): 68 to 817 s each on 16 vCPUs (AMD EPYC, Intel Xeon).", "vibrations by B3LYP-D4 in C-PCM water, in PySCF, 4 runs (27 atoms): 685 to 1,191 s each on 32 vCPUs (AMD EPYC, Intel Xeon).", "def2-TZVPD single points in PySCF, in four functionals in SMD water, and in ωB97M-V also in C-PCM and a vacuum, 6 runs (27 atoms): 686 to 772 s each on 8 vCPUs (AMD EPYC, Intel Xeon).", "relaxation of the lowest candidates by B3LYP-D4 in C-PCM water, in PySCF, 3 runs (15 atoms): 121 to 357 s each on 8 vCPUs (AMD EPYC, Intel Xeon).", "vibrations by B3LYP-D4 in C-PCM water, in PySCF, 2 runs (15 atoms): 241 to 536 s each on 16 vCPUs (AMD EPYC).", "def2-TZVPD single points in PySCF, in four functionals in SMD water, and in ωB97M-V also in C-PCM and a vacuum, 6 runs (3 to 15 atoms): 18 to 507 s each on 4 vCPUs (AMD EPYC).", "relaxation of the lowest candidates by B3LYP-D4 in C-PCM water, in PySCF, 5 runs (3 to 12 atoms): 17 to 154 s each on 4 vCPUs (AMD EPYC, Intel Xeon).", "vibrations by B3LYP-D4 in C-PCM water, in PySCF, 4 runs (3 to 12 atoms): 7 to 235 s each on 4 vCPUs (AMD EPYC, Intel Xeon).", "search by a learned potential (OrbMol-v2) plus a model of solvation, 3 runs (3 to 10 atoms): 10 to 211 s each on 4 vCPUs (AMD EPYC)."]}